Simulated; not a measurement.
{"formula": "Li2BaAsP", "space_group": "I4mm", "property": "relaxed structure and formation energy", "method": {"name": "r²SCAN", "program": "dft", "known_error": "On compounds other than oxides and halides in our tests, it missed measured formation enthalpies by 0.06 eV per atom and volumes by 1.6% on average. Its competing phases and elements may have used any of our builds. Put on one zero, their energies agreed within 0.13 meV per atom in nine of ten, but about one magnetic run in fifty ended in another state."}, "notes": ["A learned potential took the relaxation's first steps, and DFT finished it. No distortion of lower symmetry was looked for, except any that an order of spins or orbitals brings, so the crystal may be unstable against one.", "The hull is built from a list of measured and predicted phases of these elements, in the same method. Most of those were relaxed by a learned potential and then loosely by DFT, which in a few left the potential's cell as it was.", "Our list of phases has no other structure of this formula, so none was compared."], "caution": "Some of these results are doubtful; see the notes after them.", "structure": {"cell": {"a": 4.498, "c": 10.395}, "sites": [["Li", "4b", 0, 0.5, 0], ["Ba", "2a", 0, 0, 0.2458], ["As", "2a", 0, 0, 0.8629], ["P", "2a", 0, 0, 0.6307]], "relaxed_in": "r²SCAN", "before_relaxation": {"source": "a calculated one from the Open Quantum Materials Database", "space_group": "I4mm", "cell": {"a": 4.494, "c": 10.411}, "sites": [["Li", "4b", 0, 0.5, 0], ["Ba", "2a", 0, 0, 0.2454], ["As", "2a", 0, 0, 0.8637], ["P", "2a", 0, 0, 0.6292]]}}, "values": {"formation_energy_eV_per_atom": -1.004, "energy_above_hull_meV_per_atom": 8, "cohesive_energy_eV_per_atom": 3.29, "band_gap_eV": 0.54, "gap_is_direct": false, "least_direct_gap_eV": 0.74, "density_g_per_cm3": 4.06, "volume_Å3_per_atom": 21.03, "magnetic_order": "none", "dimensions_of_bonding": 3, "is_polar": true, "nearest_neighbours_Å": {"As–P": 2.41, "Li–P": 2.63, "Ba–P": 3.4}, "neighbours": {"Li": "2 P at 2.63 Å and 2 As at 2.66 Å [LiP₂As₂ tetrahedron, angles 106 to 118°]", "Ba": "4 P at 3.40 Å, 8 Li (4 at 3.40 and 4 at 3.47 Å) and 4 As at 3.41 Å [1 more As at 3.98 Å]", "As": "1 P at 2.41 Å, 4 Li at 2.66 Å and 4 Ba at 3.41 Å", "P": "1 As at 2.41 Å, 4 Li at 2.63 Å and 4 Ba at 3.40 Å"}, "shortest_distances_of_other_pairs_Å": {"Li–Li": 3.18}, "lowest_mixture_of_other_formulas": [{"formula": "Li2BaAs2", "space_group": "I4/mmm", "share_of_atoms": 0.5, "formation_energy_eV_per_atom": -1.029, "structure_is_from": "OQMD"}, {"formula": "Li2BaP2", "space_group": "I4/mmm", "share_of_atoms": 0.5, "formation_energy_eV_per_atom": -0.995, "structure_is_from": "OQMD"}], "energy_above_that_mixture_meV_per_atom": 8}, "notes_on_the_results": {"notes": ["With a gap as narrow as this crystal's, r²SCAN can put the wrong valley lowest, as it does in Ge.", "Through its 4 P, Ba shares edges with 4 Ba, and corners with 4 Ba (Ba–P–Ba 139°). That count leaves out Li and As.", "The formation energy is relative to bcc Li, bcc Ba, black As (not its usual form) and black P (measured enthalpies usually start from red P or else from white P, which lies higher).", "No moments survive from a start with parallel spins.", "The band gap is indirect, from a point near k = (0.21, 0, 1) to the zone-boundary point k = (0.5, 0.5, 0.5). The least direct gap lies at the zone-boundary point k = (0, 0, 1). Here k is in the reciprocal axes of the conventional cell.", "At its size, the gap in r²SCAN is typically 20 to 40% too narrow, by our tests, and can be under half the real one."]}, "run_times": {"relaxation_and_ground_state": ["The learned potential PET-MAD, first guess at the structure, which DFT may not use (5 atoms): 13 s on 4 vCPUs (Intel Xeon).", "r²SCAN single point, 2 runs (5 atoms): 3 s (75 k-points, spin-polarised) and 7 s (400 k-points) on 4 vCPUs.", "r²SCAN relaxation (5 atoms, 200 k-points, 6 steps): 12 s on 4 vCPUs (Intel Xeon).", "r²SCAN single point with band energies, 3 runs (5 atoms, 200 k-points): from 3 s (bands at 13 k-points) to 7 s (bands at 115 k-points) on 4 vCPUs (AMD EPYC), summing to 13 s.", "Together these used 3.2 vCPU-minutes."]}}